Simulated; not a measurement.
{"formula": "GdAu2Si2", "space_group": "I4/mmm", "property": "surface energy and work function", "of": {"face": "(1 0 3)", "termination": "Au, with Si at 0.23 Å beneath it as cut"}, "method": {"name": "r²SCAN on a slab", "program": "dft", "known_error": "In our r²SCAN tests on four faces of Fe and Ni, work functions were 0.25 to 1.0 eV too low, and Fe's mean surface energy matched measurement; other magnets' are untested."}, "notes": ["The slab was started in the crystal's magnetic order, and no other was tried at the face.", "The surface stress is rough: in our test on one face of a metal, it went from 0.8 to 1.9 N/m with the mesh and the thickness.", "The moments are sizes, for each element's outermost atoms, however deep those lie. Each is within a sphere whose radius is about 0.4 of its atom's shortest bond, so a change in that bond at the face changes the value by that alone.", "The slab is bare and stoichiometric. A learned potential (PET-OMat, with Tb for Gd) chose its cut and starting positions, from which r²SCAN relaxed it. A reconstruction may have been missed, and no other thickness was tried.", "The values leave out spin–orbit coupling.", "The remaining notes are on the crystal's structure and ground state.", "r²SCAN can choose the wrong magnetic order in a metal."], "caution": "Some of these results are doubtful; see the notes after them.", "structure": {"cell": {"a": 4.263, "c": 10.2}, "sites": [["Gd", "2a", 0, 0, 0], ["Au", "4d", 0, 0.5, 0.25], ["Si", "4e", 0, 0, 0.3872]], "relaxed_in": "r²SCAN", "starting_structure": "a measured one from the Crystallography Open Database", "slab": {"atoms": 20, "thickness_A": 10.6, "surface_cell": {"a": 4.26, "b": 8.45, "gamma": 104.6}}}, "values": {"surface_energy_J_per_m2": 0.9, "work_function_eV": 4.31, "tensile_surface_stress_averaged_over_directions_N_per_m": 1.2, "outer_atoms_move_out_from_slab_middle_A": {"Au": -0.33}, "moment_within_spheres_of_topmost_atoms_μB": {"Gd": 7.08}, "their_moment_within_spheres_in_the_crystal_μB": {"Gd": 7.09}}, "ground_state": {"method": "r²SCAN", "program": "dft", "energy_above_hull_meV_per_atom": 0, "magnetic_order": "antiferromagnetic"}, "notes_on_the_results": {"notes": ["Relaxing moves Au atoms by up to 1.2 Å, so the values are of a face that has rearranged, and may no longer end as it was cut.", "The cut breaks 17.2 Gd–Au (3.32 Å), 11.5 Gd–Si (3.23 Å), 5.7 Au–Au (3.01 Å), 5.7 Au–Si (2.55 Å) and 2.9 Si–Si (2.30 Å) bonds per nm², for the two new faces together."]}, "run_times": {"this_property": ["The learned potential PET-OMat, first guess at the structure, which DFT may not use (10 atoms): 8 s on 4 vCPUs (AMD EPYC).", "The learned potential PET-OMat, screening and relaxations of candidate slabs, 3 runs (at most 96 atoms): from 46 s (1 face) to 3.7 min (12 faces) on 16 vCPUs, summing to 5.5 min.", "r²SCAN relaxation in a fixed cell, 5 runs (spin-polarised, cell with vacuum): from 2.0 min (30 atoms, 45 k-points, 5 steps) to 4.3 min (40 atoms, 36 k-points, 6 steps) on 16 vCPUs (Intel Xeon), summing to 17 min.", "r²SCAN single point, 9 runs (spin-polarised): from 60 s (10 atoms, 1,183 k-points) to 5.8 min (20 atoms, 585 k-points) on 16 vCPUs, summing to 28 min.", "Together these used 14 vCPU-hours.", "These runs were for 5 cuts of its faces together."]}}